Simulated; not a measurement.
{"formula": "Na3IrCl7", "space_group": "Cm", "property": "band gap", "method": {"name": "HSE06, without phonons or spin–orbit coupling", "program": "The DFT code (and the DFT code for the ground state's spin–orbit coupling)", "known_error": "In our one test on a magnet of a 4d or 5d metal HSE06's gap was about 2 eV wider than the measured one, and in 44 magnetic insulators of 3d metals it missed by 0.7 eV on average."}, "notes": ["The least direct gap is taken within one spin.", "HSE06 with spin–orbit coupling isn't set up here for magnets.", "Spin–orbit coupling, which is left out, may change this gap.", "An atomic sphere holds only a third to three quarters of a 4d or 5d ion's spin.", "Coordinates of k are in the reciprocal axes of the conventional cell.", "The remaining notes are on the crystal's structure and ground state.", "The ground state's two gaps alone don't show whether spin–orbit coupling has inverted the bands.", "The magnetic orders were compared without spin–orbit coupling, which is strong on Ir, and can change which is lowest.", "r²SCAN+rVV10 can choose the wrong magnetic order, or give one to a crystal that really has none."], "caution": "The crystal's structure or ground state is in some doubt; see the notes after the results.", "values": {"band_gap_eV": 1.31, "gap_type": "indirect", "valence_top_at": "zone-boundary point k = (1, 0, −0.5)", "conduction_bottom_at": "zone-boundary point k = (1, 0, 0)", "least_direct_gap_eV": 1.36, "least_direct_gap_at": "zone-boundary point k = (1, 0, −0.5)", "band_gap_with_spin_orbit_eV": null, "sizes_of_the_largest_moments_within_atomic_spheres_μB": {"Ir": 0.59}}, "structure": {"cell": {"a": 10.625, "b": 8.454, "c": 6.64, "beta": 95.69}, "sites": [["Na", "2a", 0, 0, 0], ["Na", "4b", 0.1662, 0.273, 0.4752], ["Ir", "2a", 0.6604, 0, 0.975], ["Cl", "2a", 0.0669, 0, 0.3918], ["Cl", "2a", 0.5317, 0, 0.2441], ["Cl", "2a", 0.7934, 0, 0.7066], ["Cl", "4b", 0.0326, 0.3068, 0.8083], ["Cl", "4b", 0.2872, 0.3052, 0.1307]], "relaxed_in": "r²SCAN+rVV10", "starting_structure": "a calculated one from the Alexandria database"}, "ground_state": {"method": "r²SCAN+rVV10", "program": "The DFT code, and the DFT code for spin–orbit coupling, in r²SCAN's locally collinear form", "energy_above_hull_meV_per_atom": 82, "band_gap_eV": 0.18, "band_gap_with_spin_orbit_eV": 0.43, "magnetic_order": "ferromagnetic", "kind_of_order_is_decided_in_this_method": false}, "notes_on_the_results": {"notes": ["Both edges belong to the minority spin.", "The remaining notes are on the crystal's structure and ground state.", "The magnetic order is undecided, since the lowest states are too close to rank with confidence.", "The gap depends on the order: in r²SCAN+rVV10 and on the same k-points, another state, with opposed spins and no net moment, has a gap that is 0.13 eV wider.", "Spin–orbit coupling takes the ground state's largest spin moment from 0.54 to 0.08 μB.", "The two runs' gaps are 0.43 eV with the coupling and 0.20 eV without it. The gap with the coupling is given as it stands, so its difference from the ground state's own gap includes the change of PAW data. The spins' common axis was held where it started, and another may be lower in energy.", "With spin–orbit coupling, Ir's spin density can point many ways within each atom, and r²SCAN has no unique form for that. The run with it takes the locally collinear form, which follows the spin's direction at each point. The gap and Ir's spin can depend strongly on that choice, and on the code. The projected form, which is the DFT code's default and takes only the spin along one axis, tends to give narrower gaps, and the multicollinear form wider ones. None is known to be the most accurate."]}, "run_times": {"this_property": ["HSE06 single point with band energies, 2 runs (11 atoms, 36 k-points, spin-polarised): 62 s (bands at 3 k-points) and 70 s (bands at 5 k-points) on 16 vCPUs (Intel Xeon)."]}}